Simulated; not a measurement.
{"formula": "MgSO4·5H2O", "space_group": "P-1", "property": "orbital make-up of the electronic states", "method": {"name": "r²SCAN+rVV10, with Löwdin's projections of the states", "program": "our DFT code", "known_error": "In our tests on 61 crystals, our DFT code and VASP agreed within 0.05 eV on a centre and 1 point on a share nine times in ten, but another choice of orbitals often changes a share by 10 to 60% of itself, and typically moves a centre by 0.1 eV, or by 0.3 for an early metal's d and 0.7 for a metal's p."}, "notes": ["Our DFT code projects the states on free atoms' orbitals, made orthogonal by Löwdin's method, and our own script averages over energy, so counts and shares are approximate.", "A shell's centre is the mean energy of the middle 80% of its filled states, over all its element's atoms, and its marks are the means around their 10% and 90% points. Its count includes its share of the bonds, so a formally empty shell has one too.", "What a shell has below the lowest energy that is counted, as in the 2s bands of N, O and F, is left out, so its count can be short.", "Energies are from the valence-band top, and states are counted down to −12 eV. A shell may have gaps between its marks, so its centre is a mean and needn't be a level. Weight in a distant band can pull a mark far out, and the centre too.", "The shares of the highest filled and the lowest empty state are means over any states that are degenerate with them. Those within 0.3 eV can differ, since a flatter band nearby can outweigh that state.", "The remaining notes are on the crystal's structure and ground state.", "The gap in r²SCAN+rVV10 is typically 20 to 30% too narrow, by our tests."], "caution": "Some of these results are doubtful; see the notes after them.", "values": {"filled_shells": {"H 1s": {"electrons_per_atom": 0.4, "centre_eV": -6.51, "lower_mark_eV": -7.6, "upper_mark_eV": -3.8}, "S 3p": {"electrons_per_atom": 1.2, "centre_eV": -5.76, "lower_mark_eV": -7.1, "upper_mark_eV": -3.4}, "O 2p": {"electrons_per_atom": 5.0, "centre_eV": -3.0, "lower_mark_eV": -6.9, "upper_mark_eV": -0.3}}, "shares_within_0.3_eV_of_the_valence_band_top_percent": {"O 2p": 99, "the rest": 1}, "shares_within_0.3_eV_of_the_conduction_band_bottom_percent": {"H 1s": 44, "O 2p": 3, "the rest": 52}, "shares_of_the_highest_filled_state_percent": {"O 2p": 99, "the rest": 1}, "shares_of_the_lowest_empty_state_percent": {"H 1s": 44, "O 2p": 2, "the rest": 54}}, "structure": {"cell": {"a": 6.019, "b": 6.198, "c": 10.291, "alpha": 75.87, "beta": 81.72, "gamma": 70.39}, "sites": [["Mg", "1a", 0, 0, 0], ["Mg", "1g", 0, 0.5, 0.5], ["H", "2i", 0.097, 0.32, 0.1013], ["H", "2i", 0.1208, 0.1528, 0.708], ["H", "2i", 0.179, 0.6276, 0.8784], ["H", "2i", 0.2205, 0.7988, 0.51], ["H", "2i", 0.2647, 0.6067, 0.6446], ["H", "2i", 0.275, 0.1235, 0.3645], ["H", "2i", 0.2583, 0.9388, 0.2911], ["H", "2i", 0.3607, 0.1472, 0.6264], ["H", "2i", 0.3649, 0.1683, 0.8716], ["H", "2i", 0.4453, 0.8915, 0.8905], ["S", "2i", 0.344, 0.5342, 0.2103], ["O", "2i", 0.0321, 0.7381, 0.9069], ["O", "2i", 0.1535, 0.6884, 0.5751], ["O", "2i", 0.1743, 0.7723, 0.1686], ["O", "2i", 0.1896, 0.1931, 0.6179], ["O", "2i", 0.2751, 0.4346, 0.3503], ["O", "2i", 0.3123, 0.0302, 0.9029], ["O", "2i", 0.3327, 0.9568, 0.3639], ["O", "2i", 0.3454, 0.381, 0.1208], ["O", "2i", 0.4166, 0.4437, 0.7946]], "relaxed_in": "r²SCAN+rVV10", "starting_structure": "a measured one from the Crystallography Open Database"}, "ground_state": {"method": "r²SCAN+rVV10", "program": "our DFT code", "energy_above_hull_meV_per_atom": 0, "magnetic_order": "none"}, "notes_on_the_results": {"notes": ["The rest of the states lies in shells that aren't named, such as most elements' outer s, or in no orbital, as between the atoms. At the conduction-band bottom it is so large that the named shells are a poor description. Most metals' empty p shells aren't projected on, so their neighbours' counts and shares take in part of that weight.", "The remaining notes are on the crystal's structure and ground state.", "Learned potentials relaxed some other structures of this formula and put them higher, and DFT didn't calculate them, so one may still be lower."]}, "run_times": {"this_property": ["Our DFT code, r²SCAN+rVV10 single point with density of states (42 atoms, 75 k-points, 600-point k-mesh for the density of states): 80 s on 16 vCPUs (AMD EPYC)."]}}